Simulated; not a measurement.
{"formula": "Rb3Ag(SeO4)2", "space_group": "P-3m1", "property": "band gap", "method": {"name": "HSE06, without phonons or spin–orbit coupling, but for the values that name the coupling", "program": "dft", "known_error": "In our tests on crystals other than halides to which it gave 4 to 6 eV, HSE06 missed 14 measured band gaps by 0.4 eV on average, nearly always too narrow, and 28 edges of absorption by as much, either way."}, "values": {"band_gap_eV": 4.26, "gap_type": "indirect", "valence_top_at": "M", "conduction_bottom_at": "Γ", "least_direct_gap_eV": 4.36, "least_direct_gap_at": "Γ", "band_gap_with_spin_orbit_eV": 4.21}, "structure": {"cell": {"a": 6.014, "c": 7.818}, "sites": [["Rb", "1a", 0, 0, 0], ["Rb", "2d", "1/3", "2/3", 0.3335], ["Ag", "1b", 0, 0, 0.5], ["Se", "2d", "1/3", "2/3", 0.7742], ["O", "2d", "1/3", "2/3", 0.9828], ["O", "6i", 0.1843, 0.8157, 0.6986]], "relaxed_in": "r²SCAN", "starting_structure": "a calculated one from the Alexandria database"}, "ground_state": {"method": "r²SCAN", "program": "dft", "energy_above_hull_meV_per_atom": 14, "band_gap_eV": 2.94, "magnetic_order": "none"}, "notes_on_the_results": {"notes": ["The gap with spin–orbit coupling is HSE06's, less the 0.05 eV that the coupling takes from the gap in r²SCAN on this structure."]}, "run_times": {"this_property": ["HSE06 single point with band energies (14 atoms, 36 k-points, bands at 3 k-points): 19 s on 16 vCPUs (Intel Xeon).", "r²SCAN+SOC single point with band energies (14 atoms, 36 k-points, with a search for the band edges over many further k-points): 7 s on 16 vCPUs (AMD EPYC).", "Together these used 6.9 vCPU-minutes.", "Of these, the runs added for a study of the band edges with spin–orbit coupling (methods run: r²SCAN+SOC) used 1.9 vCPU-minutes.", "A calculation may also rest on runs that weren't added for it."]}}